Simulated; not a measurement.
{"formula": "TiV5Mn4", "space_group": "P4/mmm", "property": "orbital make-up of the electronic states", "method": {"name": "r²SCAN, with Löwdin's projections of the states", "program": "our DFT code", "known_error": "In our tests on 61 crystals, our DFT code and VASP agreed within 0.05 eV on a centre and 1 point on a share nine times in ten, but another choice of orbitals often changes a share by 10 to 60% of itself, and typically moves a centre by 0.1 eV, or by 0.3 for an early metal's d and 0.7 for a metal's p."}, "notes": ["Our DFT code projects the states on free atoms' orbitals, made orthogonal by Löwdin's method, and our own script averages over energy, so counts and shares are approximate.", "A shell's centre is the mean energy of the middle 80% of its filled states, over all its element's atoms, and its marks are the means around their 10% and 90% points. Its count includes its share of the bonds, so a formally empty shell has one too.", "Energies are from the Fermi level, and states are counted down to −12 eV, or −17 for Ti 3d and V 3d. A shell may have gaps between its marks, so its centre is a mean and needn't be a level. Weight in a distant band can pull a mark far out, and the centre too.", "Densities of states are of both spins, and are converged to about 5%, except beside narrow peaks and in dips. Those at the Fermi level are averaged over about 0.1 eV, so beside a steep edge they take in its tail.", "The rest of the states lies in shells that aren't named, such as most elements' outer s, or in no orbital, as between the atoms. Most metals' empty p shells aren't projected on, so their neighbours' counts and shares take in part of that weight.", "The remaining notes are on the crystal's structure and ground state.", "r²SCAN can give a metal moments that are too large, or that the real one lacks, and can choose the wrong order.", "r²SCAN's large moments on V made several metals' volumes over 5% too large in our tests."], "values": {"filled_shells": {"Ti 3d": {"electrons_per_atom": 3.0, "centre_eV": -1.33, "lower_mark_eV": -3.0, "upper_mark_eV": -0.3}, "V 3d": {"electrons_per_atom": 3.9, "centre_eV": -1.77, "lower_mark_eV": -3.5, "upper_mark_eV": -0.5}, "Mn 3d": {"electrons_per_atom": 5.8, "centre_eV": -2.41, "lower_mark_eV": -3.6, "upper_mark_eV": -1.0}}, "states_at_the_fermi_level_per_eV_per_atom": 0.63, "mean_states_per_eV_per_atom_in_ranges_from_the_fermi_level": {"−1.5 to 0 eV": 1.16, "−0.3 to 0 eV": 0.65, "0 to 0.3 eV": 0.63, "0 to 1.5 eV": 0.75}, "shares_at_the_fermi_level_percent": {"V 3d": 52, "Mn 3d": 18, "Ti 3d": 12, "the rest": 18}, "states_at_the_fermi_level_per_eV_per_atom_of_its_element": {"Ti 3d": 0.76, "V 3d": 0.66, "Mn 3d": 0.29}}, "structure": {"cell": {"a": 3.004, "c": 15.199}, "sites": [["Ti", "1a", 0, 0, 0], ["V", "1d", 0.5, 0.5, 0.5], ["V", "2h", 0.5, 0.5, 0.1121], ["V", "2h", 0.5, 0.5, 0.3057], ["Mn", "2g", 0, 0, 0.2075], ["Mn", "2g", 0, 0, 0.4026]], "relaxed_in": "r²SCAN", "starting_structure": "a calculated one from the Alexandria database"}, "ground_state": {"method": "r²SCAN", "program": "our DFT code", "energy_above_hull_meV_per_atom": 25, "magnetic_order": "ferrimagnetic"}, "notes_on_the_results": {"notes": ["Within 1.5 eV of the Fermi level the density of states, per eV and atom and averaged over about 0.1 eV, is highest (1.81) at the upper end of that range. Within 1.5 eV of the Fermi level it is lowest (0.47) at +0.40 eV."]}, "run_times": {"this_property": ["Our DFT code, r²SCAN single point with density of states (10 atoms, 432 k-points, 2,420-point k-mesh for the density of states, spin-polarised): 63 s on 16 vCPUs (AMD EPYC)."]}}